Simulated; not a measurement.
{"formula": "CaAl", "space_group": "Pbcm", "property": "orbital make-up of the electronic states", "method": {"name": "r²SCAN, with Löwdin's projections of the states", "program": "our DFT code", "known_error": "In our tests on 61 crystals, our DFT code and VASP agreed within 0.05 eV on a centre and 1 point on a share nine times in ten, but another choice of orbitals often changes a share by 10 to 60% of itself, and typically moves a centre by 0.1 eV, or by 0.3 for an early metal's d and 0.7 for a metal's p."}, "notes": ["Our DFT code projects the states on free atoms' orbitals, made orthogonal by Löwdin's method, and our own script averages over energy, so counts and shares are approximate.", "A shell's centre is the mean energy of the middle 80% of its filled states, over all its element's atoms, and its marks are the means around their 10% and 90% points. Its count includes its share of the bonds, so a formally empty shell has one too.", "Energies are from the Fermi level, and states are counted down to −17 eV. A shell may have gaps between its marks, so its centre is a mean and needn't be a level. Weight in a distant band can pull a mark far out, and the centre too.", "Densities of states are of both spins, and are converged to about 5%, except beside narrow peaks and in dips. Those at the Fermi level are averaged over about 0.1 eV, so beside a steep edge they take in its tail.", "The rest of the states lies in shells that aren't named, such as most elements' outer s, or in no orbital, as between the atoms. Most metals' empty p shells aren't projected on, so their neighbours' counts and shares take in part of that weight.", "The empty d shell of Ca is projected on for the shares, and not for the counts.", "The d shell of Ca is wide enough to take in part of the neighbours' states, so its weight at the Fermi level can be too high."], "values": {"filled_shells": {"Al 3p": {"electrons_per_atom": 2.9, "centre_eV": -1.82, "lower_mark_eV": -5.0, "upper_mark_eV": -0.3}}, "states_at_the_fermi_level_per_eV_per_atom": 0.71, "mean_states_per_eV_per_atom_in_ranges_from_the_fermi_level": {"−1.5 to 0 eV": 0.64, "−0.3 to 0 eV": 0.84, "0 to 0.3 eV": 0.52, "0 to 1.5 eV": 0.48}, "shares_at_the_fermi_level_percent": {"Al 3p": 50, "Ca 3d": 40, "the rest": 10}, "states_at_the_fermi_level_per_eV_per_atom_of_its_element": {"Ca 3d": 0.56, "Al 3p": 0.71}}, "structure": {"cell": {"a": 6.07, "b": 11.888, "c": 5.746}, "sites": [["Ca", "4d", 0.1009, 0.166, 0.25], ["Ca", "4d", 0.3411, 0.4812, 0.25], ["Al", "4c", 0.5921, 0.25, 0], ["Al", "4d", 0.1652, 0.8979, 0.25]], "relaxed_in": "r²SCAN", "starting_structure": "a calculated one from the Alexandria database"}, "ground_state": {"method": "r²SCAN", "program": "our DFT code", "energy_above_hull_meV_per_atom": 14, "magnetic_order": "none"}, "notes_on_the_results": {"notes": ["Within 1.5 eV of the Fermi level the density of states, per eV and atom and averaged over about 0.1 eV, is highest (0.89) at −0.20 eV. It stays above half of that from −1.58 to +0.18 eV, which reaches beyond those 1.5 eV. Within 1.5 eV of the Fermi level it is lowest (0.27) at +0.55 eV.", "The remaining notes are on the crystal's structure and ground state.", "Another structure of this formula, one built by analogy with a form of EuAl, in space group Pmmn, lies 14 meV per atom below the crystal."]}, "run_times": {"this_property": ["Our DFT code, r²SCAN single point with density of states, 2 runs (16 atoms, 108 k-points, 792-point k-mesh for the density of states): 52 to 80 s each on 16 vCPUs (Intel Xeon).", "Of these, the runs added for the analysis of the shells (methods run: r²SCAN) used 14 vCPU-minutes.", "Of these, the runs added for the analysis of the Fermi level (methods run: r²SCAN) used 21 vCPU-minutes.", "A calculation may also rest on runs that weren't added for it."]}}